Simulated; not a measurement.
{"formula": "CaNi6Zn6", "space_group": "Immm", "property": "optical response and colour of a metal", "method": {"name": "r²SCAN", "program": "dft", "known_error": "In our tests on 21 metals, its reflectance near 633 nm missed the measured one by 4 percentage points in the median, but by 19 to 28 in copper, TiN and AuAl₂, and in an earlier test by 38 in VN."}, "notes": ["The spectrum is that of independent particles, without local fields or spin–orbit coupling. The free electrons' damping isn't calculated, but taken as 0.1 eV. The transitions between bands are smeared by 0.1 eV, and their lifetimes, which would smooth peaks and dips, are left out.", "A reflectance is a flat surface's at normal incidence, and the colour is that of its mirror reflection in daylight. They and ε are means over polarisations. The film is free-standing and has that mean ε, and the sunlight is AM1.5G. The sphere is far smaller than the wavelength, and a value for a range is a mean over photon energy. The dip is the lowest clear local minimum from 390 to 750 nm, and its place is only rough.", "The lowest plasmon is taken as the first energy at which ε₁ rises through zero with an ε₂ under 2, or under 5 if that zero is sharp. The strongest peak of energy loss can lie far higher. Over 8 eV ε₁ often grazes zero, so the plasmon can be many eV wide, and another zero could have counted. Its energy hasn't been tested against measurement."], "structure": {"cell": {"a": 4.913, "b": 8.21, "c": 8.503}, "sites": [["Ca", "2a", 0, 0, 0], ["Ni", "4h", 0, 0.2637, 0.5], ["Ni", "8k", 0.25, 0.25, 0.25], ["Zn", "4g", 0, 0.3408, 0], ["Zn", "4i", 0, 0, 0.3495], ["Zn", "4j", 0.5, 0, 0.1999]], "relaxed_in": "r²SCAN", "starting_structure": "a calculated one from the Alexandria database"}, "values": {"unscreened_plasma_energy_of_free_electrons_eV": 4.17, "least_unscreened_plasma_energy_over_polarisations_eV": 3.04, "polarisation_of_plasmon_and_onset": "along b", "lowest_plasmon_eV": 13.27, "interband_onset_eV": null, "reflectance_percent": {"450 nm": 50, "550 nm": 59, "633 nm": 64, "650 nm": 66}, "permittivity_at_633_nm": {"ε1": -9.5, "ε2": 16}, "dip_in_reflectance": {"wavelength_nm": 420, "reflectance_percent": 48}, "interband_ε2": {"0.5 eV": 86, "0.75 eV": 49, "1 eV": 41, "1.25 eV": 39, "1.5 eV": 30, "2 eV": 16, "3 eV": 12, "5 eV": 5.0}, "plasmonic_quality_−ε1/ε2_at_633_nm": 0.59, "colour_CIELAB": {"L*": 81, "a*": 1, "b*": 9, "C*": 9}, "sunlight_absorbed_by_an_opaque_piece_percent": 34, "daylight_through_a_10_nm_film_percent": 29, "width_of_hyperbolic_range_eV": 0.0, "absorption_of_a_small_sphere_in_water_um2_per_um3": {"400 to 700 nm": 19, "700 to 1350 nm": 3.9}, "mean_interband_ε2_from_800_to_2500_nm": 45}, "ground_state": {"method": "r²SCAN", "program": "dft", "energy_above_hull_meV_per_atom": 39, "magnetic_order": "none"}, "notes_on_the_results": {"notes": ["The free electrons' plasma energy is 4.17 eV (3.0 along a, 5.5 along b and 3.5 along c). The plasmon is given for light polarised along b, where the crystal conducts best. That polarisation's ε₁ first rises through zero at 7.17 eV, but with an ε₂ of 2.7 that is too damped to count as a plasmon. With such a loss a zero counts only if its width is under a fifth of its energy, and this one's width is 2.89 eV. The lowest zero that is sharp, or has little loss, is the plasmon at 13.27 eV.", "For light polarised along b, the ε₂ of the transitions between bands is already over 1 at 0.3 eV, the lowest energy that is looked at, so no onset is given. A clear window, in which it stays under 1 just above the plasmon, is looked for only where the plasmon lies under 5 eV.", "At 633 nm, depending on the polarisation, it reflects 62% along a, 67% along b and 64% along c, a contrast of 4 points by the unrounded values.", "The absorption of a small sphere of it in water has no strong, clear peak between 0.5 and 5 eV, but rises to 107 μm² per μm³ by 5 eV. The sphere's plasmon needs ε₁ near −3.5 and a small ε₂.", "From 7.18 eV to 7.74 eV, ε₁ is negative for one polarisation and positive for another, and that is the widest of several such stretches. But to count as hyperbolic it has to be larger in size than ε₂ in both, and no such range is 0.05 eV wide. Within that stretch it comes nearest at 7.48 eV, where ε is −0.60 + 3.6i along a, 0.51 + 3.2i along b and −0.80 + 3.5i along c."]}, "run_times": {"this_property": ["r²SCAN single point with independent-particle optics (13 atoms, 360 k-points, 186 bands, k·p interpolation between the k-points): 3.6 min on 4 vCPUs (AMD EPYC)."]}}